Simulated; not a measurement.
{"formula": "MoRh2Al8", "space_group": "Immm", "property": "optical response and colour of a metal", "method": {"name": "r²SCAN", "program": "dft", "known_error": "In our tests on 21 metals, its reflectance near 633 nm missed the measured one by 4 percentage points in the median, but by 19 to 28 in copper, TiN and AuAl₂, and in an earlier test by 38 in VN."}, "notes": ["The spectrum is that of independent particles, without local fields or spin–orbit coupling. The free electrons' damping isn't calculated, but taken as 0.1 eV. The transitions between bands are smeared by 0.1 eV, and their lifetimes, which would smooth peaks and dips, are left out.", "A reflectance is a flat surface's at normal incidence, and the colour is that of its mirror reflection in daylight. They and ε are means over polarisations. The film is free-standing and has that mean ε, and the sunlight is AM1.5G. The sphere is far smaller than the wavelength, and a value for a range is a mean over photon energy. The dip is the lowest clear local minimum from 390 to 750 nm, and its place is only rough.", "These are the figures of the magnetic order that is given, and can change much with that order. The plasma energy and colour can be far off if the moments are false.", "The lowest plasmon is taken as the first energy at which ε₁ rises through zero with an ε₂ under 2, or under 5 if that zero is sharp. The strongest peak of energy loss can lie far higher. Over 8 eV ε₁ often grazes zero, so the plasmon can be many eV wide, and another zero could have counted. Its energy hasn't been tested against measurement.", "The remaining notes are on the crystal's structure and ground state.", "r²SCAN can give a metal moments that are too large, or that the real one lacks, and can choose the wrong order."], "caution": "The crystal's structure or ground state is in some doubt; see the notes after the results.", "values": {"unscreened_plasma_energy_of_free_electrons_eV": 2.91, "least_unscreened_plasma_energy_over_polarisations_eV": 1.54, "polarisation_of_plasmon_and_onset": "along a", "lowest_plasmon_eV": 18.45, "interband_onset_eV": null, "reflectance_percent": {"450 nm": 45, "550 nm": 44, "633 nm": 44, "650 nm": 44}, "permittivity_at_633_nm": {"ε1": 12, "ε2": 14}, "dip_in_reflectance": {"wavelength_nm": 580, "reflectance_percent": 43}, "interband_ε2": {"0.5 eV": 14, "0.75 eV": 24, "1 eV": 21, "1.25 eV": 17, "1.5 eV": 14, "2 eV": 14, "3 eV": 18, "5 eV": 16}, "colour_CIELAB": {"L*": 72, "a*": 0, "b*": -1, "C*": 1}, "sunlight_absorbed_by_an_opaque_piece_percent": 53, "daylight_through_a_10_nm_film_percent": 27, "width_of_hyperbolic_range_eV": 0.18, "absorption_of_a_small_sphere_in_water_um2_per_um3": {"400 to 700 nm": 8.7, "700 to 1350 nm": 4.7}, "mean_interband_ε2_from_800_to_2500_nm": 19}, "structure": {"cell": {"a": 4.023, "b": 7.437, "c": 11.055}, "sites": [["Mo", "2a", 0, 0, 0], ["Rh", "4i", 0, 0, 0.2983], ["Al", "4h", 0, 0.1901, 0.5], ["Al", "4j", 0.5, 0, 0.1505], ["Al", "8l", 0, 0.2788, 0.1599]], "relaxed_in": "r²SCAN", "starting_structure": "a calculated one from the Alexandria database"}, "ground_state": {"method": "r²SCAN", "program": "dft", "energy_above_hull_meV_per_atom": 23, "magnetic_order": "ferromagnetic", "kind_of_order_is_decided_in_this_method": false}, "notes_on_the_results": {"notes": ["The free electrons' plasma energy is 2.91 eV (4.3 along a, 1.5 along b and 2.2 along c). The plasmon is given for light polarised along a, where the crystal conducts best. That polarisation's ε₁ first rises through zero at 0.70 eV, but with an ε₂ of 27 that is too damped to count as a plasmon. The lowest zero that is sharp, or has little loss, is the plasmon at 18.45 eV.", "Up to 8 eV, the mean ε₂ of the transitions between bands has local peaks of 24 at 0.8 eV and 21 at 3.3 eV. For light polarised along a, the ε₂ of the transitions between bands is already over 1 at 0.3 eV, the lowest energy that is looked at, so no onset is given. A clear window, in which it stays under 1 just above the plasmon, is looked for only where the plasmon lies under 5 eV.", "At 633 nm, depending on the polarisation, it reflects 42% along a, 45% along b and 44% along c, a contrast of 4 points by the unrounded values.", "The absorption of a small sphere of it in water has no strong, clear peak between 0.5 and 5 eV, but rises to 36 μm² per μm³ by 5 eV. The sphere's plasmon needs ε₁ near −3.5 and a small ε₂.", "From 0.35 eV to 0.53 eV the crystal is hyperbolic: ε₁ is negative for one polarisation and positive for another, and in both larger in size than ε₂. The loss matters least at 0.45 eV, where ε is −49 + 26i along a, 27 + 19i along b and 13 + 18i along c. Its lower end is set by the positive ε₁, and just beyond it ε is 19 + 20i along b. Its upper end is set by the negative ε₁, and just beyond it ε is −21 + 22i along a.", "The remaining notes are on the crystal's structure and ground state.", "The magnetic order is undecided, since the lowest states are too close to rank with confidence."]}, "run_times": {"this_property": ["r²SCAN single point with independent-particle optics (11 atoms, 576 k-points, 288-point k-mesh for the optics, 103 bands, k·p interpolation between the k-points, spin-polarised): 53 s on 16 vCPUs (AMD EPYC)."]}}